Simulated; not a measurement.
{"formula": "LaOS", "space_group": "Cmce", "property": "relaxed structure and formation energy", "method": {"name": "r²SCAN", "program": "dft", "known_error": "On oxides and halides in our tests, it missed measured formation enthalpies by 0.07 eV per atom and volumes by 1% on average. Its competing phases and elements may have used one too. Put on one zero, their energies agreed within 0.13 meV per atom in nine of ten, but about one magnetic run in fifty ended in another state."}, "notes": ["A learned potential took the relaxation's first steps, and DFT finished it. No distortion of lower symmetry was looked for, except any that an order of spins or orbitals brings, so the crystal may be unstable against one.", "The hull is built from a list of measured and predicted phases of these elements, in the same method. Most of those were relaxed by a learned potential and then loosely by DFT, which in a few left the potential's cell as it was.", "The formation energy is relative to double hcp La, O₂ molecules and orthorhombic S₈.", "The gap in r²SCAN is typically 20 to 30% too narrow, by our tests."], "values": {"formation_energy_eV_per_atom": -2.9, "energy_above_hull_meV_per_atom": 0, "cohesive_energy_eV_per_atom": 6.14, "band_gap_eV": 1.83, "gap_is_direct": false, "least_direct_gap_eV": 2.36, "density_g_per_cm3": 5.29, "volume_Å3_per_atom": 19.56, "magnetic_order": "none", "dimensions_of_bonding": 3, "is_polar": false, "nearest_neighbours_Å": {"S–S": 2.1, "La–O": 2.39}, "neighbours": {"La": "4 O (2 at 2.39 and 2 at 2.43 Å) and 4 S at 3.18 Å", "O": "4 La (2 at 2.39 and 2 at 2.43 Å)", "S": "1 S at 2.10 Å and 4 La at 3.18 Å"}, "shortest_distances_of_other_pairs_Å": {"La–La": 3.79}, "lowest_mixture_of_other_formulas": [{"formula": "La2O2S", "space_group": "P-3m1", "share_of_atoms": 0.417, "formation_energy_eV_per_atom": -3.46, "structure_is_from": "the Materials Project"}, {"formula": "LaS2", "space_group": "Pnma", "share_of_atoms": 0.333, "formation_energy_eV_per_atom": -2.15, "structure_is_from": "the Materials Project"}, {"formula": "La2O2(SO4)", "space_group": "C2/c", "share_of_atoms": 0.25, "formation_energy_eV_per_atom": -2.959, "structure_is_from": "the Materials Project"}], "energy_above_that_mixture_meV_per_atom": -2}, "measured": ["Measured at an unlisted temperature: a = 13.215 Å, b = 5.943 Å and c = 5.938 Å (Acta Crystallographica C 46, 1376, 1990; COD 1000280). The relaxed volume is 0.7% larger. In the measured cell, the relaxed fractional coordinates put every atom within 0.01 Å of its measured place.", "The measured optical gap is 2.56 eV, the onset of absorption within the sulphur pairs, at an unstated temperature, by diffuse reflectance, on a powder, taken here to be of the form with space group Cmce (Sasaki et al., Nature Communications, 2021).", "Measured: volume 19.43 Å³/atom (diffraction)."], "structure": {"cell": {"a": 13.271, "b": 5.95, "c": 5.945}, "sites": [["La", "8d", 0.1612, 0, 0], ["O", "8e", 0.25, 0.2442, 0.25], ["S", "8f", 0, 0.1247, 0.625]], "relaxed_in": "r²SCAN", "before_relaxation": {"source": "a measured one from the Crystallography Open Database", "space_group": "Cmce", "cell": {"a": 13.215, "b": 5.943, "c": 5.938}, "sites": [["La", "8d", 0.1608, 0, 0], ["O", "8e", 0.25, 0.2446, 0.25], ["S", "8f", 0, 0.125, 0.6253]]}}, "notes_on_the_results": {"notes": ["Through its 4 O and 4 S, La shares a face with 1 La, edges with 8 La, and corners with 4 La.", "No other structure of this formula was found to lie lower.", "The relaxed crystal is itself among the listed phases, one from the Materials Project, and the Materials Project or the COD lists a sample in its space group.", "No moments survive from a start with parallel spins.", "The band gap is indirect, from the zone-boundary point k = (1, 0, 0) to a point near k = (1, 0.25, 0.26). The least direct gap lies at a point near k = (1, 0.19, 0.19). Here k is in the reciprocal axes of the conventional cell."]}, "run_times": {"relaxation_and_ground_state": ["r²SCAN single point, 2 runs (12 atoms): 10 s (200 k-points) and 12 s (36 k-points, spin-polarised) on 4 vCPUs (AMD EPYC).", "r²SCAN relaxation (12 atoms, 36 k-points, 6 steps): 11 s on 4 vCPUs (AMD EPYC).", "r²SCAN single point with band energies, 2 runs (12 atoms, 36 k-points): 8 s (bands at 19 k-points) and 12 s (bands at 59 k-points) on 4 vCPUs (AMD EPYC).", "Together these used 3.5 vCPU-minutes."]}}